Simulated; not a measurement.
{"formula": "KTe2O6", "space_group": "C2/m", "property": "effective masses", "method": {"name": "r²SCAN without spin–orbit coupling or phonons, as the bare bands' conductivity masses, averaged over each edge's carriers at 300 K", "program": "The DFT code and BoltzTraP2 26.3.1", "known_error": "We have no test on bands as narrow as its holes', whose masses depend strongly on the functional, and whose real carriers often hop as small polarons, while in our tests the electrons' masses of 12 semiconductors were 8% off HSE06's."}, "notes": ["A carrier's mass is the harmonic mean over directions.", "The distance to the next band is the least at one k-point, among the states within 0.1 eV of the edge.", "Coordinates of k are in the reciprocal axes of the conventional cell.", "The remaining notes are on the crystal's structure and ground state.", "The gap in r²SCAN is typically 20 to 30% too narrow, by our tests."], "caution": "The crystal's structure or ground state is in some doubt; see the notes after the results.", "structure": {"cell": {"a": 12.428, "b": 7.268, "c": 12.127, "beta": 106.7}, "sites": [["K", "4i", 0.0575, 0, 0.6865], ["K", "4i", 0.4092, 0, 0.8083], ["Te", "2a", 0, 0, 0], ["Te", "2d", 0, 0.5, 0.5], ["Te", "4e", 0.25, 0.25, 0], ["Te", "4f", 0.25, 0.25, 0.5], ["Te", "4i", 0.2375, 0, 0.2599], ["O", "4i", 0.0843, 0, 0.1597], ["O", "4i", 0.2401, 0, 0.5561], ["O", "4i", 0.3025, 0, -0.0019], ["O", "4i", 0.4964, 0, 0.3499], ["O", "8j", 0.0886, 0.1884, 0.9569], ["O", "8j", 0.1156, 0.2972, 0.5418], ["O", "8j", 0.1664, 0.1876, 0.3452], ["O", "8j", 0.2392, 0.2649, 0.8428]], "relaxed_in": "r²SCAN", "starting_structure": "a measured one from the Crystallography Open Database"}, "values": {"electron_mass_mₑ": 1.2, "electron_masses_by_direction_mₑ": {"at 6° from a": 0.92, "along b": 1.2, "at 6° from the normal to the ab plane": 1.9}, "electron_density_of_states_mass_mₑ": 1.2, "effective_density_of_conduction_states_at_300_K_per_cm3": 3.4e+19, "conduction_bottom_at": "Γ", "distance_to_the_next_conduction_band_eV": 0.69, "hole_mass_mₑ": 5.5, "hole_masses_by_direction_mₑ": {"at 3° from the normal to the bc plane": 3.0, "at 3° from c": 8.0, "along b": 12}, "hole_density_of_states_mass_mₑ": 6.7, "effective_density_of_valence_states_at_300_K_per_cm3": 4.4e+20, "valence_top_at": "zone-boundary point k = (1, 0, −0.5)", "distance_to_the_next_valence_band_eV": 0.01}, "ground_state": {"method": "r²SCAN", "program": "dft", "energy_above_hull_meV_per_atom": 0, "magnetic_order": "none"}, "notes_on_the_results": {"notes": ["The remaining notes are on the crystal's structure and ground state.", "Learned potentials relaxed some other structures of this formula and put them higher, and DFT didn't calculate them, so one may still be lower."]}, "run_times": {"this_property": ["r²SCAN single point with band energies, 5 runs (36 atoms, 24 k-points): from 14 s (bands at 34 k-points) to 2.2 min (bands at 320 k-points) on 16 vCPUs (AMD EPYC), summing to 5.8 min.", "r²SCAN single point with band energies (36 atoms, 24 k-points, bands at 1 k-point): 17 s on 4 vCPUs (AMD EPYC).", "BoltzTraP2, band interpolation and Boltzmann transport (36 atoms, 4 bands, 495 irreducible k-points): 4 s on 4 vCPUs (AMD EPYC).", "Together these used 94 vCPU-minutes."]}}